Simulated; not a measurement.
{"formula": "TiNiAu", "space_group": "I4mm", "property": "Bader charges", "method": {"name": "r²SCAN, with Bader's analysis of the density", "program": "our DFT code", "known_error": "In our tests on over 100 crystals, our DFT code's and VASP's mean charges of an element differed by 0.01 e in the median, and by about 0.3 e at most, in perchlorates, where our DFT code's match a calculation with all the electrons."}, "notes": ["A Bader charge is not an oxidation state: in a salt it's usually smaller, and in an alloy it also counts how the atoms share the space.", "Our own script averages the atoms' charges, and gives any maximum of the density on a bond between two like atoms of a non-metal or metalloid to those atoms.", "Electrons between the atoms, as in an electride, count as an atom's unless the density has a maximum there.", "The values leave out spin–orbit coupling."], "structure": {"cell": {"a": 3.214, "c": 8.396}, "sites": [["Ti", "2a", 0, 0, 0], ["Ni", "2a", 0, 0, 0.3594], ["Au", "2a", 0, 0, 0.6807]], "relaxed_in": "r²SCAN", "starting_structure": "a calculated one, made by putting other elements into a structure from the Materials Project or the Crystallography Open Database and relaxing it with the learned potential PET-OMat"}, "values": {"mean_charges_e": {"Ti": 1.53, "Ni": -0.48, "Au": -1.04}, "mean_basin_volumes_Å3": {"Ti": 9.4, "Ni": 13.7, "Au": 20.2}}, "ground_state": {"method": "r²SCAN", "program": "our DFT code", "energy_above_hull_meV_per_atom": 10, "magnetic_order": "none"}, "run_times": {"this_property": ["Our DFT code, r²SCAN single point with Bader charges (3 atoms, 5,400 k-points): 32 s on 4 vCPUs (AMD EPYC)."]}}